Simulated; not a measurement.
{"formula": "Co3(PO4)2", "space_group": "P2_1/c", "property": "lattice thermal conductivity", "of": {"temperature_K": 300}, "method": {"name": "the phonons' Boltzmann equation with three-phonon, four-phonon and isotope scattering but none by spins, and wave-like tunnelling between branches, on forces from r²SCAN+U", "program": "The DFT code, phono3py 4.13 and FourPhonon 1.3, with our own scripts for the force constants", "known_error": "In our test of r²SCAN near 300 K on 44 crystals that are bonded in three dimensions, it lay typically 13% above single crystals' measured values and 50% above polycrystals', and one in ten was off by a factor of 2. None of those was a metal or a magnet, or held hydrogen."}, "notes": ["The crystal is taken as perfectly ordered, and any mixing of its elements on one kind of site, as in a solid solution, would usually lower the conductivity, and greatly if their masses differ widely.", "The conductivity is a mean over directions, for the perfect lattice as it is at 0 K, whether or not that survives to this temperature.", "The force constants were fitted to the forces in 70 randomly displaced supercells, with Born charges found by perturbation theory with PBEsol+U, on the crystal as relaxed in that, with a U of 3.32 eV on Co.", "The strongest bonds set the cubic forces' share, which says little of a loosely held atom.", "The carriers' medians are weighted by the heat that each mode carries, and that of the free path needn't be the product of the other two. These medians follow whichever modes still carry the heat, so more scattering can raise them.", "Branches are counted from the lowest at each wavevector.", "The phonons' mesh has 189 wavevectors, and a listed mode's share of the heat is that of all its equivalent wavevectors together. The modes nearest Γ also stand for the longer waves that the mesh misses, so their shares, and those of the lowest frequencies, depend on the mesh.", "Tunnelling between branches is in the conductivity, and is left out of the shares of the heat and of the medians.", "An element's sites are numbered in the order in which the structure lists them.", "The heat capacity and the diffusivity too are the vibrations' alone.", "Wavevectors q are in the reciprocal axes of the conventional cell.", "The remaining notes are on the crystal's structure and ground state.", "In our tests on oxides, the gap in r²SCAN with a U missed measured ones by 0.5 eV on average, and was about as often too wide as too narrow.", "r²SCAN+U can choose the wrong magnetic order, or give one to a crystal that really has none."], "caution": "Some of these results are doubtful; see the notes after them.", "structure": {"cell": {"a": 5.942, "b": 4.758, "c": 10.297, "beta": 91.35}, "sites": [["Co", "2a", 0, 0, 0], ["Co", "4e", 0.2636, 0.0166, 0.7253], ["P", "4e", 0.2428, 0.5718, 0.9034], ["O", "4e", 0.0302, 0.7237, 0.8403], ["O", "4e", 0.2251, 0.2509, 0.8974], ["O", "4e", 0.25, 0.6854, 0.043], ["O", "4e", 0.4354, 0.6833, 0.8204]], "relaxed_in": "r²SCAN+U (U = 2.3 eV on Co)", "starting_structure": "a calculated one from the Materials Project"}, "values": {"conductivity_W_per_m_K": 4.3, "conductivity_by_axis_W_per_m_K": {"a": 3.9, "b": 5.3, "c": 3.8}, "principal_conductivities_W_per_m_K": [3.1, 4.5, 5.3], "isotopically_pure_conductivity_W_per_m_K": 4.3, "conductivity_in_100_nm_grains_W_per_m_K": 3.3, "conductivity_by_axis_within_one_100_nm_grain_W_per_m_K": {"a": 3.0, "b": 3.9, "c": 2.9}, "frequency_below_which_heat_is_carried_in_100_nm_grains_cm-1": {"50%": 79, "90%": 194}, "percent_of_heat_by_the_lowest_three_branches_in_100_nm_grains": 60, "lattice_thermal_diffusivity_mm2_per_s": 1.7, "isochoric_heat_capacity_MJ_per_m3_K": 2.52, "heat_carriers": {"median_free_path_nm": 24, "median_speed_km_per_s": 3.1, "median_lifetime_ps": 6.7, "percent_of_heat_capacity_that_carries_half_the_heat": 0.91}, "frequency_below_which_heat_is_carried_cm-1": {"50%": 66, "90%": 167}, "percent_of_heat_by_frequency_cm-1": {"0 to 25": 3, "25 to 50": 29, "50 to 75": 26, "75 to 100": 16, "100 to 125": 9, "125 to 150": 4, "150 to 175": 3, "175 to 200": 2, "200 to 225": 2, "225 to 250": 1, "over 250": 4}, "percent_of_heat_by_branch": {"1": 25, "2": 26, "3": 17, "4": 9, "5": 5, "6": 1, "7 to 78": 17}, "modes_that_carry_the_most_heat": [{"branch": 3, "at": "q = (0, 1/9, 0)", "equivalent_wavevectors": 2, "frequency_cm-1": 53, "speed_km_per_s": 6.5, "lifetime_ps": 20, "percent_of_heat": 4.8}, {"branch": 2, "at": "q = (1/7, 1/9, 0)", "equivalent_wavevectors": 4, "frequency_cm-1": 42, "speed_km_per_s": 3.7, "lifetime_ps": 22, "percent_of_heat": 3.2}, {"branch": 1, "at": "q = (0, 1/9, 0)", "equivalent_wavevectors": 2, "frequency_cm-1": 23, "speed_km_per_s": 3.0, "lifetime_ps": 58, "percent_of_heat": 3.0}, {"branch": 2, "at": "q = (0, 1/9, 1/3)", "equivalent_wavevectors": 4, "frequency_cm-1": 46, "speed_km_per_s": 3.4, "lifetime_ps": 19, "percent_of_heat": 2.9}, {"branch": 3, "at": "q = (1/7, 0, 0)", "equivalent_wavevectors": 2, "frequency_cm-1": 49, "speed_km_per_s": 6.2, "lifetime_ps": 12, "percent_of_heat": 2.9}, {"branch": 1, "at": "q = (1/7, 0, 0)", "equivalent_wavevectors": 2, "frequency_cm-1": 26, "speed_km_per_s": 3.2, "lifetime_ps": 41, "percent_of_heat": 2.5}, {"branch": 3, "at": "q = (1/7, 1/9, 0)", "equivalent_wavevectors": 4, "frequency_cm-1": 69, "speed_km_per_s": 5.9, "lifetime_ps": 6.5, "percent_of_heat": 2.4}, {"branch": 2, "at": "q = (1/7, 0, 0)", "equivalent_wavevectors": 2, "frequency_cm-1": 26, "speed_km_per_s": 3.5, "lifetime_ps": 31, "percent_of_heat": 2.3}], "heat_capacity_weighted_anharmonic_linewidth_percent_of_frequency": 2.2, "cubic_forces_at_classical_thermal_displacements_percent_of_harmonic": 14, "four_phonon_percent_of_heat_carrying_phonons_scattering": 7, "tunnelling_percent_of_conductivity": 9}, "ground_state": {"method": "r²SCAN+U", "program": "dft", "energy_above_hull_meV_per_atom": 5, "magnetic_order": "ferrimagnetic", "kind_of_order_is_decided_in_this_method": false}, "notes_on_the_results": {"notes": ["Those differ slightly, which adds to the error of any difference between the runs, and can by itself fail a check.", "The direction of the lowest principal value lies 41° from the normal to a and b.", "The forces are those of the ferrimagnetic state that was calculated, at 0 K. Its spins or orbitals then have less symmetry than the crystal, so the fit averages the force constants over their domains, and misses the harmonic forces by 0.7%. Heat that the spins carry is left out, and so is their scattering of phonons. That scattering would lower the lattice's part, above all where the spins are disordered. In our test at 300 K, MnF₂, MnO and MnTe, and NiO and Fe₂O₃ with a U, came out at 0.7 to 1.4 times their measured conductivities, but Cr₂O₃ at 3.4 times.", "The conductivity would be 7% higher without four-phonon scattering, and unchanged in the relaxation-time approximation.", "Our own correction for the longest sound waves, which phono3py's mesh samples poorly, gives 15% of the conductivity.", "The grains' walls are taken to scatter every phonon. The conductivity in grains includes 0.40 W/(m K) of tunnelling, which was calculated again with the walls' scattering added to the modes' widths. The values by axis within one grain include tunnelling.", "Tunnelling isn't calculated again for the mean values without four-phonon scattering and with one isotope of each element, but is held at 0.39 W/(m K).", "By the fitted force constants, the lowest optical mode at Γ is 82 cm⁻¹, moving the atoms mostly along a, with 51% of its kinetic energy on Co (31% on Co1 and 19% on Co2), 32% on O and 18% on P; and the lowest mode of the waves that double the cell, at q = (0, 0, 1/2), is 51 cm⁻¹, moving the atoms mostly along a, with 51% of its kinetic energy on Co (33% on Co2 and 18% on Co1), 32% on O and 17% on P. A mode can be low because its atoms are heavy, so these shares needn't show which atom is held most loosely.", "A separate calculation of its harmonic spectrum, by frozen waves, found no imaginary mode at its own wavevectors.", "The remaining notes are on the crystal's structure and ground state.", "The crystal lies 5 meV per atom above another structure of this formula, a measured one (COD 1536087) in space group P2_1/c too but with its atoms arranged differently.", "The magnetic order is undecided, since the lowest states are too close to rank with confidence.", "The gap depends on the order: in r²SCAN+U and on the same k-points, another state, with opposed spins and no net moment, has a gap that is 0.09 eV wider."]}, "run_times": {"this_property": ["Drawing of randomly displaced supercells: 3 s on 4 vCPUs (Intel Xeon).", "r²SCAN+U single point, 73 runs (spin-polarised): from 38 s (104 atoms, 2 k-points) to 6.8 min (130 atoms, 3 k-points) on 16 vCPUs, summing to 2.5 h.", "r²SCAN+U single point, with its SCF unconverged (130 atoms, 3 k-points, spin-polarised): 16 min on 16 vCPUs (AMD EPYC).", "r²SCAN+U single point (130 atoms, 3 k-points, spin-polarised): 13 min on 32 vCPUs (Intel Xeon).", "PBEsol+U single point, 2 runs (26 atoms, 36 k-points, spin-polarised): 37 to 39 s each on 4 vCPUs (AMD EPYC).", "PBEsol+U single point (26 atoms, 128 k-points, spin-polarised): 31 s on 16 vCPUs (AMD EPYC).", "PBEsol+U search for the lowest filling of the orbitals (26 atoms, 8 k-points, spin-polarised, light settings): 73 s on 4 vCPUs (AMD EPYC).", "PBEsol+U relaxation (26 atoms, 36 k-points, spin-polarised, 6 steps): 29 s on 16 vCPUs (AMD EPYC).", "PBEsol+U single point with band energies, 2 runs (26 atoms, 128 k-points, spin-polarised): 36 s (bands at 19 k-points) and 54 s (bands at 93 k-points) on 16 vCPUs (AMD EPYC).", "PBEsol+U DFPT permittivity and Born charges with their ground state (26 atoms, 60 k-points, 240-point k-mesh for the field's response in a reduced basis, spin-polarised): 9.8 min on 16 vCPUs (AMD EPYC).", "phono3py and FourPhonon, phonon Boltzmann transport with three-phonon scattering and randomly sampled four-phonon processes, after a fit of force constants to given forces (26 atoms, 189 three-phonon q-points): 8.4 min on 16 vCPUs (AMD EPYC).", "Together these used 57 vCPU-hours."]}}